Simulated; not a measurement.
{"material": "amorphous Si₀.₈P₀.₂O₂.₁ on monolayer MoSe₂", "family": "amorphous insulators on monolayer channels", "design": {"channel": "MoSe2", "host": "Si", "guest": "P", "share": 0.2, "nitrogen": 0}, "what": "one cell of amorphous Si₀.₈P₀.₂O₂.₁", "formula": "O84P8Si32", "method": "Quenched from the melt with the learned potential PET-MAD, which also gave the vibrations, and relaxed with its cell in r²SCAN (our DFT code). The gap with vibrations is from one snapshot, so its difference from the gap at rest is noisy. A gap is at Γ. It passes over one filled level for every 20 anions, and up to as many empty ones that are spread over fewer than ten atoms. The optical permittivity is from r²SCAN in VASP.", "check_against_measurements": {"summary": "This method failed its check, against 20 barriers for holes by photoemission on MoS₂ and WS₂ of one or more layers. A change of insulator was 1.31 eV off (root mean square), where 0.5 was allowed and predicting no change gives 1.28. The values were 1.0 eV off, and the worst, one each of TiO₂ and ZnO, 2.5 eV. Three changes of channel on silica were 0.95 eV off, against 0.57. Six conduction edges by internal photoemission were from 0.4 eV too low to 1.4 eV too high. These figures are from before hydrogen was tethered to the anions in the melt. The channel's gap, which the barrier for electrons subtracts, is unchecked, as are the density, the permittivity and the bonds.", "properties": {}}, "caveats": ["By our own rule, a cell is partly crystallised if its cations' strongest Bragg peak is over half a perfect crystal's. Glassy ones have 0.15 to 0.4 of it, and some lie between.", "The hybrid's gaps of these glasses can miss those of real films by about 2 eV either way. Silica's is 9.9 eV against a measured 8.9 (Afanas'ev and Stesmans, 2000)."], "quench_ps": 13.8, "partly_crystallised": false, "density_g_cm3": 2.113, "optical_permittivity_zz": 2.056, "gap_ev": {"r2scan": 5.675, "hse06": 6.761, "dielectric_dependent_pbe0": 9.963, "dielectric_dependent_pbe0_with_vibrations": 9.387}, "cations": {"P": {"anions_around": 4.0, "median_bond_angstrom": 1.568}, "Si": {"anions_around": 4.062, "median_bond_angstrom": 1.618}}, "largest_force_left_ev_angstrom": 0.042, "structure_from_learned_potential": {"lattice_angstrom": [[12.66, 0.0, 0.0], [0.0, 12.66, 0.0], [0.0, 0.0, 12.66]], "sites_fractional": [["O", 0.0926, 0.9795, 0.2948], ["O", 0.8517, 0.4774, 0.2831], ["O", 0.7457, 0.5438, 0.449], ["Si", 0.4163, 0.5963, 0.1604], ["O", 0.9045, 0.7123, 0.748], ["Si", 0.7897, 0.8901, 0.5621], ["P", 0.7395, 0.5737, 0.5704], ["O", 0.5843, 0.2023, 0.3181], ["O", 0.4192, 0.5656, 0.8355], ["O", 0.0776, 0.1619, 0.2613], ["Si", 0.0879, 0.0874, 0.369], ["Si", 0.4282, 0.2386, 0.8233], ["O", 0.7258, 0.9351, 0.2619], ["Si", 0.8179, 0.6613, 0.8294], ["O", 0.8608, 0.6065, 0.5902], ["O", 0.1977, 0.1076, 0.431], ["P", 0.4374, 0.9833, 0.4026], ["O", 0.4902, 0.6022, 0.556], ["P", 0.9899, 0.9467, 0.8796], ["O", 0.6175, 0.4278, 0.0157], ["O", 0.3354, 0.5531, 0.2509], ["Si", 0.8244, 0.2982, 0.999], ["Si", 0.8849, 0.0729, 0.0426], ["O", 0.1164, 0.5665, 0.1819], ["Si", 0.5239, 0.9521, 0.1069], ["Si", 0.6036, 0.1772, 0.1902], ["Si", 0.7395, 0.9145, 0.1354], ["O", 0.8139, 0.3719, 0.1024], ["O", 0.3301, 0.7295, 0.7444], ["O", 0.4233, 0.4127, 0.5515], ["O", 0.3105, 0.2704, 0.8615], ["O", 0.1718, 0.0465, 0.1011], ["Si", 0.8705, 0.1139, 0.496], ["O", 0.846, 0.6993, 0.9473], ["O", 0.2454, 0.3396, 0.6331], ["O", 0.4331, 0.7215, 0.171], ["O", 0.6805, 0.682, 0.5843], ["Si", 0.8088, 0.4408, 0.3982], ["O", 0.8926, 0.1979, 0.0351], ["O", 0.5681, 0.0617, 0.1571], ["O", 0.0583, 0.3156, 0.5877], ["O", 0.9806, 0.8544, 0.9623], ["Si", 0.3192, 0.603, 0.7613], ["Si", 0.4574, 0.6282, 0.9428], ["Si", 0.9094, 0.7721, 0.0299], ["Si", 0.4536, 0.7949, 0.2768], ["O", 0.5522, 0.2542, 0.1021], ["Si", 0.4072, 0.0112, 0.8917], ["O", 0.044, 0.6849, 0.6053], ["O", 0.1448, 0.1905, 0.955], ["O", 0.2114, 0.5702, 0.8195], ["O", 0.2126, 0.6805, 0.3558], ["O", 0.5299, 0.5361, 0.1723], ["O", 0.3266, 0.5417, 0.4481], ["O", 0.9744, 0.9201, 0.7694], ["Si", 0.1777, 0.0684, 0.9754], ["O", 0.0863, 0.5894, 0.9837], ["Si", 0.8336, 0.4848, 0.1565], ["Si", 0.9283, 0.3308, 0.5851], ["Si", 0.1226, 0.5119, 0.8882], ["O", 0.0211, 0.4895, 0.8155], ["O", 0.9868, 0.0959, 0.4448], ["O", 0.6276, 0.878, 0.0876], ["O", 0.7806, 0.141, 0.4074], ["O", 0.3872, 0.0154, 0.5127], ["O", 0.5792, 0.7966, 0.315], ["P", 0.0422, 0.595, 0.1002], ["O", 0.8347, 0.009, 0.5588], ["O", 0.4345, 0.2699, 0.6994], ["O", 0.9709, 0.0302, 0.1257], ["O", 0.7089, 0.8688, 0.6592], ["O", 0.4541, 0.1146, 0.8341], ["O", 0.8942, 0.3822, 0.6953], ["Si", 0.65, 0.8924, 0.3556], ["O", 0.8851, 0.3551, 0.9026], ["O", 0.9948, 0.7101, 0.1031], ["O", 0.7037, 0.4865, 0.6362], ["Si", 0.3205, 0.1167, 0.4554], ["Si", 0.6169, 0.5374, 0.0784], ["O", 0.1652, 0.4005, 0.9365], ["O", 0.53, 0.7798, 0.7139], ["P", 0.9338, 0.7042, 0.6274], ["O", 0.4485, 0.7519, 0.9106], ["O", 0.7737, 0.0232, 0.0767], ["O", 0.9104, 0.0318, 0.9224], ["O", 0.4748, 0.9766, 0.9928], ["O", 0.7089, 0.2563, 0.9612], ["Si", 0.5951, 0.3066, 0.9929], ["P", 0.313, 0.6259, 0.3527], ["O", 0.3603, 0.2242, 0.5053], ["Si", 0.4289, 0.7962, 0.7915], ["P", 0.1484, 0.2644, 0.6548], ["Si", 0.9042, 0.4392, 0.8086], ["Si", 0.079, 0.0531, 0.188], ["O", 0.7038, 0.7038, 0.7921], ["O", 0.7311, 0.3415, 0.3775], ["O", 0.9384, 0.5263, 0.0954], ["O", 0.8211, 0.5346, 0.8257], ["Si", 0.1869, 0.287, 0.8836], ["O", 0.4153, 0.6931, 0.3597], ["O", 0.5784, 0.6183, 0.9862], ["Si", 0.6517, 0.7573, 0.6885], ["O", 0.1733, 0.1531, 0.636], ["O", 0.3932, 0.877, 0.3727], ["O", 0.4497, 0.9052, 0.1968], ["O", 0.2928, 0.0438, 0.9343], ["O", 0.8854, 0.8037, 0.5708], ["P", 0.3981, 0.5345, 0.5502], ["O", 0.8774, 0.2142, 0.5747], ["O", 0.8289, 0.8274, 0.1106], ["O", 0.5598, 0.9836, 0.3994], ["O", 0.3806, 0.5827, 0.0367], ["Si", 0.7129, 0.2227, 0.3358], ["O", 0.7254, 0.8688, 0.4536], ["O", 0.1184, 0.2886, 0.7727], ["Si", 0.3669, 0.3093, 0.5996], ["O", 0.7324, 0.1981, 0.2087], ["O", 0.8988, 0.402, 0.482], ["O", 0.1019, 0.9913, 0.9068], ["O", 0.4028, 0.9196, 0.8037], ["O", 0.5127, 0.2989, 0.8966], ["O", 0.3885, 0.082, 0.3447], ["O", 0.733, 0.5598, 0.128], ["O", 0.3189, 0.5457, 0.646]]}, "structure_after_r2scan": {"lattice_angstrom": [[12.374, 0.224, 0.168], [0.224, 12.995, 0.204], [0.168, 0.204, 12.179]], "sites_fractional": [["O", 0.0997, 0.9815, 0.3013], ["O", 0.8694, 0.4625, 0.2835], ["O", 0.7473, 0.5338, 0.4453], ["Si", 0.4222, 0.6071, 0.1849], ["O", 0.9002, 0.6942, 0.7373], ["Si", 0.7985, 0.8891, 0.5747], ["P", 0.7567, 0.5772, 0.5637], ["O", 0.5689, 0.2117, 0.3206], ["O", 0.4286, 0.5791, 0.8557], ["O", 0.0636, 0.1532, 0.2397], ["Si", 0.0813, 0.0942, 0.3611], ["Si", 0.4415, 0.2405, 0.8067], ["O", 0.7147, 0.9289, 0.2714], ["Si", 0.8183, 0.6474, 0.8322], ["O", 0.8799, 0.613, 0.5574], ["O", 0.1827, 0.1329, 0.4242], ["P", 0.4265, 0.0073, 0.4224], ["O", 0.4985, 0.6105, 0.4907], ["P", 0.9842, 0.9406, 0.8731], ["O", 0.6096, 0.4175, 0.0157], ["O", 0.324, 0.5748, 0.2692], ["Si", 0.8421, 0.286, 0.0013], ["Si", 0.8787, 0.0578, 0.0436], ["O", 0.1156, 0.5436, 0.169], ["Si", 0.5056, 0.9551, 0.1142], ["Si", 0.5927, 0.1676, 0.1948], ["Si", 0.7293, 0.9119, 0.1407], ["O", 0.8288, 0.3529, 0.1102], ["O", 0.3328, 0.7381, 0.7571], ["O", 0.4223, 0.4335, 0.5213], ["O", 0.3229, 0.2689, 0.8587], ["O", 0.1745, 0.0295, 0.0906], ["Si", 0.8611, 0.1119, 0.5068], ["O", 0.8451, 0.7005, 0.9451], ["O", 0.2473, 0.3585, 0.6236], ["O", 0.475, 0.7097, 0.2202], ["O", 0.6911, 0.6823, 0.576], ["Si", 0.8086, 0.4287, 0.3967], ["O", 0.9012, 0.1776, 0.0322], ["O", 0.5445, 0.0559, 0.1789], ["O", 0.064, 0.296, 0.5786], ["O", 0.9887, 0.8464, 0.9585], ["Si", 0.3361, 0.613, 0.7684], ["Si", 0.4662, 0.6456, 0.9586], ["Si", 0.9089, 0.7686, 0.0279], ["Si", 0.4371, 0.8078, 0.2999], ["O", 0.5545, 0.2355, 0.0882], ["Si", 0.4109, 0.0178, 0.8771], ["O", 0.0617, 0.683, 0.6045], ["O", 0.1489, 0.1898, 0.9589], ["O", 0.2235, 0.5654, 0.8073], ["O", 0.15, 0.6611, 0.3529], ["O", 0.5148, 0.5146, 0.1807], ["O", 0.2958, 0.581, 0.471], ["O", 0.9739, 0.9141, 0.7592], ["Si", 0.1739, 0.0657, 0.9628], ["O", 0.0827, 0.5847, 0.9666], ["Si", 0.8394, 0.4664, 0.1558], ["Si", 0.9294, 0.3145, 0.5904], ["Si", 0.1303, 0.5069, 0.8741], ["O", 0.0346, 0.4817, 0.7936], ["O", 0.9728, 0.0999, 0.4365], ["O", 0.6149, 0.8837, 0.0922], ["O", 0.7602, 0.146, 0.429], ["O", 0.3746, 0.0419, 0.5369], ["O", 0.5592, 0.8125, 0.3541], ["P", 0.039, 0.5831, 0.0897], ["O", 0.8369, 0.0062, 0.5743], ["O", 0.443, 0.2854, 0.6802], ["O", 0.9692, 0.0065, 0.1234], ["O", 0.7247, 0.8536, 0.6804], ["O", 0.4629, 0.1172, 0.8149], ["O", 0.8994, 0.3703, 0.7016], ["Si", 0.6372, 0.9029, 0.3775], ["O", 0.9165, 0.346, 0.9111], ["O", 0.9916, 0.6966, 0.1019], ["O", 0.7312, 0.5012, 0.6501], ["Si", 0.3004, 0.142, 0.4784], ["Si", 0.6104, 0.5181, 0.0875], ["O", 0.1703, 0.3955, 0.9269], ["O", 0.5319, 0.7729, 0.6992], ["P", 0.9462, 0.7004, 0.6158], ["O", 0.4694, 0.764, 0.9133], ["O", 0.7618, 0.0223, 0.0851], ["O", 0.8899, 0.0114, 0.9195], ["O", 0.4617, 0.9922, 0.9953], ["O", 0.7259, 0.2606, 0.9528], ["Si", 0.6036, 0.3002, 0.9835], ["P", 0.2657, 0.6455, 0.3584], ["O", 0.3608, 0.2513, 0.482], ["Si", 0.4379, 0.8022, 0.7896], ["P", 0.1671, 0.2695, 0.6426], ["Si", 0.9175, 0.4314, 0.8118], ["Si", 0.0778, 0.0397, 0.1819], ["O", 0.6974, 0.6811, 0.7958], ["O", 0.7252, 0.3403, 0.369], ["O", 0.9333, 0.5201, 0.0813], ["O", 0.8336, 0.524, 0.8453], ["Si", 0.1959, 0.2819, 0.8828], ["O", 0.3329, 0.7436, 0.3594], ["O", 0.5854, 0.613, 0.0013], ["Si", 0.6589, 0.7474, 0.6885], ["O", 0.2249, 0.1695, 0.6121], ["O", 0.3862, 0.9047, 0.3944], ["O", 0.4227, 0.8947, 0.1939], ["O", 0.2847, 0.0437, 0.8987], ["O", 0.8992, 0.8045, 0.5643], ["P", 0.4052, 0.5542, 0.53], ["O", 0.8771, 0.2031, 0.5924], ["O", 0.8238, 0.8277, 0.1082], ["O", 0.5535, 0.0018, 0.4188], ["O", 0.38, 0.6254, 0.059], ["Si", 0.6998, 0.2225, 0.3405], ["O", 0.7214, 0.8798, 0.4721], ["O", 0.1326, 0.268, 0.765], ["Si", 0.3741, 0.3308, 0.5776], ["O", 0.7251, 0.1817, 0.2144], ["O", 0.8956, 0.3824, 0.4834], ["O", 0.0869, 0.0023, 0.8971], ["O", 0.4209, 0.9247, 0.7929], ["O", 0.5309, 0.2931, 0.8767], ["O", 0.3756, 0.0997, 0.3579], ["O", 0.727, 0.5308, 0.1402], ["O", 0.3712, 0.5609, 0.6538]]}, "run_times": ["r²SCAN and HSE06 on the channel in our DFT code, 2 runs (3 to 12 atoms): 10 to 58 s each on 16 vCPUs (AMD EPYC).", "melt, quench and vibrations of the glass with PET-MAD, 6 runs (124 atoms): 1,257 to 6,115 s each on 4 vCPUs (AMD EPYC, Intel Xeon).", "r²SCAN relaxation of the glass in our DFT code, 6 runs (124 atoms): 129 to 330 s each on 16 vCPUs (AMD EPYC, Intel Xeon).", "levels of the glass in our DFT code, once with HSE06 and twice with dielectric-dependent PBE0, 6 runs (124 atoms): 301 to 378 s each on 16 vCPUs (AMD EPYC).", "melt and quench of the film with PET-MAD, 16 runs (136 atoms): 2,021 to 2,510 s each on 4 vCPUs (AMD EPYC).", "relaxation of the sheet on the film with PET-MAD and D3, 16 runs (172 atoms): 573 to 1,009 s each on 4 vCPUs (AMD EPYC).", "r²SCAN+rVV10 relaxation of the stack in our DFT code, 16 runs (172 atoms): 79 to 192 s each on 16 vCPUs (AMD EPYC, Intel Xeon)."]}